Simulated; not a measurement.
{"formula": "Hf3N4", "space_group": "C2/m", "property": "spin–orbit splittings at the band edges", "method": {"name": "r²SCAN with spin–orbit coupling", "program": "dft", "known_error": "In our tests on 11 semiconductors with no atom heavier than tellurium, r²SCAN's split-off energies were typically 5% under the measured ones (in Carrier and Wei, arXiv:cond-mat/0403409), while its gaps are usually too narrow, and its spin splittings have had only one test against measurement (Sakano et al., arXiv:1205.3005)."}, "notes": ["The bands, and so the gap, were made self-consistent with spin–orbit coupling, with no atom moved.", "The crystal has an inversion, which with time reversal keeps every level twofold, so no band's spins are split.", "Coordinates of k are in the reciprocal axes of the conventional cell.", "The remaining notes are on the crystal's structure and ground state.", "The gap in r²SCAN is typically 20 to 30% too narrow, by our tests."], "structure": {"cell": {"a": 10.579, "b": 3.201, "c": 5.631, "beta": 105.48}, "sites": [["Hf", "2a", 0, 0, 0], ["Hf", "4i", 0.2272, 0, 0.7262], ["N", "4i", 0.1547, 0, 0.3401], ["N", "4i", 0.3799, 0, 0.1098]], "relaxed_in": "r²SCAN", "starting_structure": "a calculated one from the Open Quantum Materials Database"}, "values": {"r²SCAN_gap_without_the_coupling_eV": 1.3, "r²SCAN_gap_with_the_coupling_eV": 1.31, "valence_top_at": "zone-boundary point k = (1, 0, −0.5)", "conduction_bottom_at": "near k = (0.92, 0, −0.31)", "valence_spin_splitting_meV": 0, "valence_spin_splitting_coefficient_α_eV_Å": 0, "conduction_spin_splitting_meV": 0, "conduction_spin_splitting_coefficient_α_eV_Å": 0}, "measured": ["Measured on Hf3N4 (cubic Th3P4 type, I-43d): band gap 1.8 eV (nearly direct; spectroscopy combined with theory, soft X-ray spectroscopy)."], "ground_state": {"method": "r²SCAN", "program": "dft", "energy_above_hull_meV_per_atom": 0, "magnetic_order": "none"}, "notes_on_the_results": {"notes": ["Without the coupling, neither edge is a threefold level that lies clear of the other bands, so no split-off energy is given."]}, "run_times": {"this_property": ["r²SCAN+SOC single point with band energies (7 atoms, 108 k-points, with a search for the band edges over many further k-points): 11 s on 16 vCPUs (AMD EPYC)."]}}